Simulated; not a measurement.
{"formula": "LaAuZn2", "space_group": "Amm2", "property": "Bader charges", "method": {"name": "r²SCAN, with Bader's analysis of the density", "program": "our DFT code", "known_error": "In our tests on over 100 crystals, our DFT code's and VASP's mean charges of an element differed by 0.01 e in the median, and by about 0.3 e at most, in perchlorates, where our DFT code's match a calculation with all the electrons."}, "notes": ["Sites are numbered by element in the order of the structure's list, and are given only where an element's atoms differ by 0.05 e or more.", "A Bader charge is not an oxidation state: in a salt it's usually smaller, and in an alloy it also counts how the atoms share the space.", "Our own script averages the atoms' charges, and gives any maximum of the density on a bond between two like atoms of a non-metal or metalloid to those atoms.", "Electrons between the atoms, as in an electride, count as an atom's unless the density has a maximum there.", "The values leave out spin–orbit coupling."], "structure": {"cell": {"a": 6.964, "b": 4.509, "c": 10.47}, "sites": [["La", "2a", 0, 0, 0], ["La", "2b", 0.5, 0, 0.1694], ["Au", "4c", 0.2004, 0, 0.7074], ["Zn", "2a", 0, 0, 0.3005], ["Zn", "2b", 0.5, 0, 0.8784], ["Zn", "4c", 0.3155, 0, 0.4532]], "relaxed_in": "r²SCAN", "starting_structure": "a calculated one from the Alexandria database"}, "values": {"mean_charges_e": {"La": 1.48, "Au": -1.05, "Zn": -0.22}, "charges_of_unlike_sites_e": {"Zn1": -0.12, "Zn2": -0.25, "Zn3": -0.25}, "mean_basin_volumes_Å3": {"La": 21.9, "Au": 25.4, "Zn": 17.5}}, "ground_state": {"method": "r²SCAN", "program": "our DFT code", "energy_above_hull_meV_per_atom": 63, "magnetic_order": "none"}, "notes_on_the_results": {"notes": ["The remaining notes are on the crystal's structure and ground state.", "Another structure of this formula, one from Alexandria in space group Cmcm, lies 44 meV per atom below the crystal."]}, "run_times": {"this_property": ["Our DFT code, r²SCAN single point with Bader charges (8 atoms, 576 k-points): 65 s on 4 vCPUs (Intel Xeon)."]}}